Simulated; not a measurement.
{"formula": "LiNb0.25Ta0.75O3", "space_group": "R3c", "property": "random alloy", "of": {"alloy": "LiNb1-xTaxO3", "x": 0.75}, "method": {"name": "r²SCAN on a special quasirandom cell of 120 atoms, at 0 K and without the entropy of mixing; the gap is HSE06's without spin–orbit coupling, self-consistent on one k-point, plus what a dense mesh adds in the end members, and with degenerate band edges averaged", "program": "The DFT code, and icet 4.0 for the arrangement", "known_error": "In our tests on 35 oxides of early transition metals to which it gave over 4 eV, HSE06's gap was always wider than the measured one, mostly an edge of absorption, by 1.0 eV on average; in 15 alloys, mostly of tetrahedral semiconductors, its bowing was 0.2 eV off on average."}, "notes": ["A point with no name holds a band edge of an end member, and in the alloy may lie on a valley's slope.", "In our tests two codes' mixing energies differed by up to 1.3 meV per atom, which here would be 0.03 eV in the interaction parameter.", "The distances are means over each shared site's 6 nearest atoms.", "The formation energy is relative to bcc Li, bcc Nb, bcc Ta and O₂ molecules.", "Our list of phases has no other structure of this formula, so none was compared.", "Coordinates of k are in the reciprocal axes of the conventional cell."], "caution": "Some of these results are doubtful; see the notes after them.", "values": {"band_gap_eV": 5.18, "band_gap_with_spin_orbit_eV": 5.13, "gap_type": null, "valence_top_at": "near k = (0, 0, 0.43)", "conduction_bottom_at": "Γ", "least_direct_gap_eV": 5.19, "gaps_to_the_conduction_edge_at_other_points_eV": {"near k = (0, 0.12, 0.01)": 5.26, "zone-boundary point k = (0, 0.5, 1)": 5.26, "near k = (0.23, 0.38, 1)": 5.3, "near k = (0.26, 0.27, 0.64)": 5.38, "near k = (0.23, 0.13, 0.13)": 5.5}, "bowing_at_this_x_eV": 0.93, "bowing_with_spin_orbit_eV": 0.7, "end_members_gaps_in_this_structure_eV": {"LiNbO3": 5.03, "LiTaO3": 5.44}, "mixing_energy_meV_per_atom": 0.8, "interaction_parameter_eV_per_shared_site": 0.023, "formation_energy_eV_per_atom": -2.908, "density_g_per_cm3": 6.75, "volume_Å3_per_atom": 10.53, "volume_above_vegards_law_percent": 0.0, "mean_nearest_neighbour_distances_Å": {"Nb–O": 2.0, "Ta–O": 1.99}}, "measured": ["Measured on undoped LiNb0.25Ta0.75O3 (alloy, R3c): band gap 4.18 eV (diffuse reflectance)."], "structure": {"cell": {"a": 5.137, "c": 13.82}, "sites": [["Li", "6a", 0, 0, 0], [{"Nb": 0.25, "Ta": 0.75}, "6a", 0, 0, 0.2171], ["O", "18b", 0.0466, 0.3437, 0.2845]], "relaxed_in": "r²SCAN", "starting_structure": "one between the relaxed LiNbO3 and LiTaO3, both begun in the structure of LiNbO3, which is a measured one from the Crystallography Open Database"}, "ground_state": {"method": "r²SCAN", "program": "dft", "energy_above_hull_meV_per_atom": 1}, "notes_on_the_results": {"notes": ["The direct and indirect gaps are too close to tell which is the smaller.", "The gap with spin–orbit coupling is HSE06's, less the 0.05 eV that the coupling takes from r²SCAN's gap in this cell.", "The bowing is of the gap from near k = (0, 0, 0.43) to Γ, which is 5.09 eV in LiNbO3 and 5.44 in LiTaO3.", "The structure is the supercell's average, in LiNbO3's symmetry, and the atoms lie up to 0.04 Å from its sites. A learned potential took the relaxation's first steps, and DFT finished it."]}, "run_times": {"this_property": ["r²SCAN single point, 6 runs (10 atoms): from 4 s (432 k-points) to 12 s (96 k-points) on 4 vCPUs, summing to 54 s.", "r²SCAN relaxation, 2 runs (10 atoms, 108 k-points): 10 s (6 steps) and 14 s (8 steps) on 4 vCPUs (AMD EPYC).", "r²SCAN relaxation (120 atoms, 2×2×2 k-mesh, 6 steps): 4.5 min on 16 vCPUs (AMD EPYC).", "r²SCAN single point with band energies, 8 runs (10 atoms): from 2 s (108 k-points, bands at 4 k-points) to 14 s (108 k-points, bands at 66 k-points) on 4 vCPUs, summing to 55 s.", "r²SCAN single point with band energies (120 atoms, 1 k-point, bands at 26 k-points): 3.7 min on 16 vCPUs (AMD EPYC).", "The learned potential PET-MAD, first guess at the structure, which DFT may not use (10 atoms): 11 s on 4 vCPUs (Intel Xeon).", "The learned potential PET-MAD, relaxations of the shaken end members, with the choice of their supercell (120 atoms): 39 s on 4 vCPUs (Intel Xeon).", "HSE06 single point with band energies, 4 runs (10 atoms, bands at 7 k-points): from 15 s (12 k-points) to 62 s (4×4×4 k-mesh) on 16 vCPUs, summing to 1.9 min.", "icet and the learned potential PET-MAD, search for a special quasirandom structure, and its relaxation to start DFT from (120 atoms): 32 s on 4 vCPUs (Intel Xeon).", "r²SCAN+SOC single point with band energies, 2 runs (10 atoms, 12 k-points, bands at 7 k-points): 26 to 29 s each on 4 vCPUs (Intel Xeon).", "r²SCAN+SOC single point with band energies (120 atoms, 1 k-point, bands at 2 k-points): 6.3 min on 16 vCPUs (AMD EPYC).", "HSE06 single point with unfolded bands (120 atoms, 1 k-point, bands at 7 k-points): 22 min on 16 vCPUs (AMD EPYC).", "Together these used 10 vCPU-hours.", "Its runs, timed or not, include those on its pure end members."]}}